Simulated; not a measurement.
{"film": "borophosphosilicate glass with three B and two P to 14 Si", "guest": "Al", "method": "Plane-wave PAW DFT in our DFT code, at Γ, in fixed periodic cells with one added atom of the guest. Many starts were proposed by a learned potential, and r²SCAN found every structure here, with a cutoff of 330 eV, coarse grids and a held total spin. Energies are single points at those structures, with a free spin and the program's search for lower electronic states, in r²SCAN, r²SCAN+rVV10 and PBEsol at 570 eV, and in HSE06 and DD-PBE0 at 510 eV. (The cutoffs are smooth, and the program's warnings quote their upper ends, 10% higher.) Another method may prefer another site, spin or path than r²SCAN's. DD-PBE0 is PBE0 with 1/ε∞ of exact exchange, here 0.46. A full shell with a wide gap was tested for a magnetic state only in r²SCAN. There is no spin–orbit coupling, and no thermal or zero-point term. A cell's highest filled and lowest empty Kohn–Sham levels are given where they lie at the guest, shifted for its images, which can put them outside the gap.", "cells": "The film is modelled by 5 periodic cells, with no surface, which were chosen from 12 for a low energy and a wide gap. Each was built from chosen groups, with no dangling bond, by Wooten, Winer and Weaire's bond switching on our own rough springs, at a chosen 2.18 g/cm³, so its chemistry is assumed, and a deposited film has more defects. The learned potential PET-MAD-S 1.6 then relaxed each, with or without a brief anneal, and kept whichever of 40 or more local disturbances lowered it, and r²SCAN+rVV10 relaxed it to zero stress. This record uses 2 of them.", "check_against_measurements": "We found no measured energy of solution or charge level to check these against. Ten ions' bonds in silica, two silicate glasses and As₂Se₃ were a mean of 3.7% from those in X-ray absorption, and mostly too long, which missed our mark of 3%. The measured ions have compensating charges nearby, which these lack, and six are in a glass of another composition.", "known_errors": "Cells scatter by a median 0.14 eV, and in 10 trials another seed's first search moved the stablest energy by a mean of 0.15 eV (each about 6% of a typical one), and at worst by 0.65 eV. In cells four times as large, 9 energies at charge +1 moved by a mean of 0.02 eV (about 1%), 16 at +2 by 0.10 eV (2%), and 10 at higher charges by 0.25 eV (5%), and at worst by 0.53 eV. About a tenth of charged sites have a potential that is centred away from the guest, and can be further off. VASP's r²SCAN, at the same structures, differed from 21 energies of solution by a mean of 0.04 eV (1.5%). A search twice as hard found a site over 0.1 eV lower for 16 of 81 charges, and ended that much higher for 3. Real films have rarer and deeper sites, and other defects, than a few small cells do, and their density may differ.", "film_alone": {"atoms_in_a_cell": {"Si": 28, "B": 6, "P": 4, "O": 75}, "density_g_per_cm3": 2.26, "r²SCAN_permittivity_at_Γ_as_a_median_of_three_cells": {"static": 3.95, "optical": 2.19}, "gap_at_Γ_eV": {"r²SCAN": 5.89, "r²SCAN+rVV10": 5.76, "PBEsol": 5.25, "HSE06": 7.01, "DD-PBE0": 9.91}}, "definitions": "An energy of solution is that of moving one atom from its own crystal (fcc Al, relaxed in each semilocal method on a dense mesh), or from the vacuum, to the lowest site found in a cell. Any electrons go to or from the middle of that method's gap. A real contact sets another Fermi level, and each eV higher adds the charge × 1 eV, so a negative energy needn't mean that the metal dissolves. A charge is the whole cell's, and needn't be the guest's oxidation state. Its images are corrected by Kumagai and Oba's scheme. Charges from 0 to +3 were tried. A learned potential relaxed over 100 starts in a cell, in its voids and its bonds, and at each charge r²SCAN relaxed the lowest few and some others. The guest replaces no atom, so a slow reaction with the film could end lower. A charge has values only if r²SCAN leaves no loose electron, hole or spin in the film in at least half of the cells, though the film's own bonds may take up or give a pair of electrons. A level under 0 or over the gap lies in a band. Two of the film's atoms count as bonded up to 0.33 Å over their covalent radii's sum, unless both are Si, Ge, B or P and they share two or more N, O or C neighbours. A bond is listed as broken or made only if their distance also changes by over 0.5 Å, and a metal's contacts with metals, Si or Ge aren't listed.", "stablest_charge_at_mid-gap": {"r²SCAN": "+1", "r²SCAN+rVV10": "+1", "PBEsol": "+1", "HSE06": "+1", "DD-PBE0": "+1"}, "its_mean_energy_of_solution_eV": {"from_its_crystal": {"r²SCAN": -1.87, "r²SCAN+rVV10": -1.99, "PBEsol": -1.55}, "from_the_free_atom": {"r²SCAN": -5.46, "r²SCAN+rVV10": -5.73, "PBEsol": -5.36, "HSE06": -5.42, "DD-PBE0": -5.96}}, "references'_moments_μB": {"the_free_atom": 1.0}, "mean_charge_levels_over_the_valence_edge_eV": {"r²SCAN": {"+3/+1": 0.69, "+1/0": 3.53}, "r²SCAN+rVV10": {"+3/+1": 0.7, "+1/0": 3.52}, "PBEsol": {"+3/+1": 0.56, "+1/0": 3.43}, "HSE06": {"+3/+1": 1.57, "+1/0": 4.5}, "DD-PBE0": {"+3/+1": 3.34, "+1/0": 6.41}}, "methods_agree_on": {"the_stablest_charge": true, "the_sign_from_its_crystal": true, "the_sign_from_the_free_atom": true}, "by_charge": {"0": {"mean_from_its_crystal_eV": {"r²SCAN": -1.28, "r²SCAN+rVV10": -1.36, "PBEsol": -0.75}, "mean_from_the_free_atom_eV": {"r²SCAN": -4.87, "r²SCAN+rVV10": -5.09, "PBEsol": -4.56, "HSE06": -4.43, "DD-PBE0": -4.51}, "r²SCAN_lowest_sites": {"cell 1": {"from_its_crystal_eV": -1.06, "film's_bonds_changed": {"broken": {"P–O": 2}}, "neighbours_Å": "O 1.69, O 1.69, O 1.79, O 1.90", "guest's_Bader_charge_e": 2.59, "cell's_moment_μB": 1.0, "guest's_Hirshfeld_moment_μB": 0.02, "highest_filled_level": {"over_the_film's_valence_edge_eV": 2.54, "share_on_the_guest": 0.01}, "lowest_empty_level": {"over_the_film's_valence_edge_eV": 4.62, "share_on_the_guest": 0.01}, "atoms_within_3.6_Å_of_the_guest_xyz": "O 1.55 0.56 -0.38; O -1.12 1.15 0.53; O -0.65 -1.42 -0.87; O -0.01 -1.26 1.42; P -0.98 -2.36 0.36; B -2.24 1.81 0.22; Si 2.42 1.88 -0.19; Si 0.65 -1.55 2.91; O -2.92 1.48 -0.95; O 2.05 2.62 1.19"}, "cell 2": {"from_its_crystal_eV": -1.51, "film's_bonds_changed": {"broken": {"P–O": 3}, "made": {"P–O": 1}}, "neighbours_Å": "O 1.72, O 1.73, O 1.73, O 1.80", "guest's_Bader_charge_e": 2.6, "cell's_moment_μB": 1.0, "guest's_Hirshfeld_moment_μB": 0.02, "highest_filled_level": {"over_the_film's_valence_edge_eV": 2.87, "share_on_the_guest": 0.01}, "lowest_empty_level": {"over_the_film's_valence_edge_eV": 4.97, "share_on_the_guest": 0.01}, "atoms_within_3.6_Å_of_the_guest_xyz": "O 1.02 1.30 0.45; O 1.10 -1.27 -0.39; O -1.18 0.36 -1.21; O -0.83 -0.83 1.36; P -0.55 -2.33 1.69; Si -2.31 -0.48 -1.93; Si 2.58 1.50 0.63; Si 1.87 -2.33 -1.22; O -1.12 -3.12 0.15; O 3.53 0.20 0.25"}}}, "+1": {"mean_from_its_crystal_eV": {"r²SCAN": -1.87, "r²SCAN+rVV10": -1.99, "PBEsol": -1.55}, "mean_from_the_free_atom_eV": {"r²SCAN": -5.46, "r²SCAN+rVV10": -5.73, "PBEsol": -5.36, "HSE06": -5.42, "DD-PBE0": -5.96}, "r²SCAN_lowest_sites": {"cell 1": {"from_its_crystal_eV": -1.58, "charge_correction_in_that_eV": 0.36, "film's_bonds_changed": {"broken": {"B–O": 1, "P–O": 2}, "made": {"B–O": 1, "P–O": 1}}, "neighbours_Å": "O 1.69, O 1.71, O 1.75, O 2.00", "guest's_Bader_charge_e": 2.6, "cell's_moment_μB": 0, "highest_filled_level": {"over_the_film's_valence_edge_eV": 0.48, "share_on_the_guest": 0.01}, "atoms_within_3.6_Å_of_the_guest_xyz": "O 1.14 1.24 -0.09; O -0.29 -0.71 1.53; O -1.60 0.31 -0.63; O 0.94 -1.04 -1.42; P -2.71 0.90 0.32; B 0.83 -2.43 -1.29; O 0.63 -2.90 -0.04; O -1.81 2.23 0.88; Si 1.88 2.56 0.36; Si -0.07 -0.88 3.09; Si 1.90 -0.20 -2.60; O 0.97 1.01 -3.00"}, "cell 2": {"from_its_crystal_eV": -2.16, "charge_correction_in_that_eV": 0.4, "film's_bonds_changed": {"broken": {"Si–O": 2, "P–O": 1}, "made": {"Si–O": 2}}, "neighbours_Å": "O 1.71, O 1.72, O 1.73, O 1.79", "guest's_Bader_charge_e": 2.6, "cell's_moment_μB": 0, "atoms_within_3.6_Å_of_the_guest_xyz": "O 0.06 -1.67 -0.37; O -1.57 0.67 -0.27; O 0.56 0.01 1.63; O 1.13 0.84 -1.10; Si -0.06 -0.90 2.76; Si -2.65 -0.02 -1.22; P 1.34 2.22 -1.64; O -1.88 -0.53 -2.55; Si -0.07 -3.18 -0.72; O -1.66 -0.87 2.74; O 0.85 3.31 -0.66"}}}, "+2": {"mean_from_its_crystal_eV": {"r²SCAN": 0.91, "r²SCAN+rVV10": 0.73, "PBEsol": 1.29}, "mean_from_the_free_atom_eV": {"r²SCAN": -2.68, "r²SCAN+rVV10": -3.0, "PBEsol": -2.52, "HSE06": -2.86, "DD-PBE0": -3.77}, "r²SCAN_lowest_sites": {"cell 1": {"from_its_crystal_eV": 0.96, "charge_correction_in_that_eV": 1.5, "film's_bonds_changed": {"broken": {"B–O": 1, "P–O": 2}, "made": {"B–O": 1, "P–O": 1}}, "neighbours_Å": "O 1.68, O 1.71, O 1.81, O 1.92", "guest's_Bader_charge_e": 2.6, "cell's_moment_μB": 1.0, "guest's_Hirshfeld_moment_μB": 0.01, "lowest_empty_level": {"over_the_film's_valence_edge_eV": 0.78, "share_on_the_guest": 0.0}, "atoms_within_3.6_Å_of_the_guest_xyz": "O 1.07 1.29 0.08; O -0.59 -0.66 1.46; O -1.58 0.50 -0.73; O 0.88 -0.95 -1.42; B 0.84 -2.35 -1.30; P -2.62 1.23 0.10; O 0.65 -2.82 -0.05; Si -0.26 -0.79 3.03; Si 1.76 -0.05 -2.64; O 0.77 1.16 -2.88; Si 1.78 2.65 0.40; O -1.93 2.47 0.78"}, "cell 2": {"from_its_crystal_eV": 0.85, "charge_correction_in_that_eV": 1.56, "film's_bonds_changed": {"broken": {"Si–O": 2, "P–O": 1}, "made": {"Si–O": 2}}, "neighbours_Å": "O 1.71, O 1.72, O 1.75, O 1.78", "guest's_Bader_charge_e": 2.6, "cell's_moment_μB": 1.0, "atoms_within_3.6_Å_of_the_guest_xyz": "O 0.08 -1.68 -0.30; O -1.57 0.65 -0.24; O 0.53 0.00 1.67; O 1.15 0.84 -1.06; Si -0.16 -0.96 2.70; Si -2.66 -0.02 -1.19; P 1.35 2.22 -1.61; O -1.87 -0.53 -2.52; Si -0.05 -3.18 -0.70; O -1.74 -0.94 2.75; O 0.85 3.30 -0.64"}}}, "+3": {"mean_from_its_crystal_eV": {"r²SCAN": 2.64, "r²SCAN+rVV10": 2.38, "PBEsol": 2.59}, "mean_from_the_free_atom_eV": {"r²SCAN": -0.95, "r²SCAN+rVV10": -1.36, "PBEsol": -1.22, "HSE06": -1.56, "DD-PBE0": -2.74}, "r²SCAN_lowest_sites": {"cell 1": {"from_its_crystal_eV": 2.41, "charge_correction_in_that_eV": 3.53, "film's_bonds_changed": {"made": {"Si–O": 1}}, "neighbours_Å": "O 1.76, O 1.77, O 1.82, O 1.92, O 2.41", "guest's_Bader_charge_e": 2.62, "cell's_moment_μB": 0, "atoms_within_3.6_Å_of_the_guest_xyz": "O -0.01 -0.97 1.48; O -0.67 1.58 -0.46; O -0.11 -1.14 -1.42; O 1.83 -0.39 -0.43; O -2.23 -0.89 -0.18; Si -1.75 -1.25 -1.71; Si 1.61 -1.32 -1.87; P -0.15 -2.48 1.71; O 2.38 1.72 0.89; Si 3.08 0.34 0.44; P -1.31 2.74 -1.25; O -2.08 -0.03 -2.68; O 1.46 -0.11 -3.11; O 0.98 -3.20 0.95; O -1.52 -2.96 1.19"}, "cell 2": {"from_its_crystal_eV": 2.86, "charge_correction_in_that_eV": 3.74, "film's_bonds_changed": "none", "neighbours_Å": "O 1.73, O 1.80, O 1.89, O 2.02, O 2.09", "guest's_Bader_charge_e": 2.62, "cell's_moment_μB": 0, "atoms_within_3.6_Å_of_the_guest_xyz": "O 0.85 -1.18 -0.94; O 1.14 1.37 0.26; O -1.70 0.59 0.56; O -0.45 -1.05 1.66; O -0.88 1.08 -1.55; Si -1.67 0.04 2.13; Si -2.08 1.73 -0.59; P 2.15 1.86 -0.77; O -1.78 -2.49 0.09; Si -0.95 -2.68 1.47; P 1.64 -2.08 -1.87; Si 0.07 1.58 -2.86; O 3.12 0.69 -0.97; O 1.38 2.23 -2.07; O -1.18 1.18 3.08; O -1.69 3.13 0.04"}}}}, "doubts": ["Some of these results are doubtful; see the notes after them."], "notes_on_the_results": {"doubts": ["At charge +2 in cell 1, the program questions the state or energy in r²SCAN, r²SCAN+rVV10 and PBEsol (unconfirmed_state).", "At charge +2 in cell 2, in r²SCAN, r²SCAN+rVV10, PBEsol and HSE06, a hole lies in the film, or in a new bond between its anions.", "At charge +2 in cell 2, in DD-PBE0, much of the spin lies in the film, away from the guest."]}, "run_times": ["the guest's starting places, by geometry alone, 2 runs: 9 s each on 4 vCPUs (AMD EPYC).", "relaxations with a learned potential, and not DFT, 16 runs (114 atoms): 6 to 38 s each on one shared H100.", "relaxations at each charge, in r²SCAN at the searches' cutoff, in our DFT code, 2 runs (114 atoms): 2,037 to 2,042 s each on 8 vCPUs (AMD EPYC).", "single points in r²SCAN, then r²SCAN+rVV10, then PBEsol, with the search for lower states, in our DFT code, 10 runs (113 to 114 atoms): 53 to 296 s each on 8 vCPUs (AMD EPYC, Intel Xeon).", "single points in HSE06, then DD-PBE0, with the search for lower states, in our DFT code, 10 runs (113 to 114 atoms): 14 to 37 s each on one H200.", "relaxations at each charge, in r²SCAN at the searches' cutoff, in our DFT code, 2 runs (114 atoms): 374 to 498 s each on 4 vCPUs (AMD EPYC).", "relaxations of the film with the guest taken out, in r²SCAN at the searches' cutoff, in our DFT code, 2 runs (113 atoms): 524 to 1,284 s each on 4 vCPUs (AMD EPYC).", "single points in r²SCAN, with the search for lower states, in our DFT code, 2 runs (113 atoms): 104 to 172 s each on 8 vCPUs (AMD EPYC).", "the free atom in r²SCAN, in our DFT code (1 atoms): 227 s on 8 vCPUs (AMD EPYC).", "the free atom in r²SCAN+rVV10, in our DFT code (1 atoms): 298 s on 8 vCPUs (AMD EPYC).", "the free atom in PBEsol, in our DFT code (1 atoms): 52 s on 8 vCPUs (AMD EPYC).", "the free atom in HSE06, in our DFT code (1 atoms): 107 s on 8 vCPUs (AMD EPYC).", "the free atom in DD-PBE0, in our DFT code (1 atoms): 161 s on 8 vCPUs (AMD EPYC).", "the guest's own crystal, relaxed in r²SCAN, in our DFT code (1 atoms): 9 s on 8 vCPUs (AMD EPYC).", "the guest's own crystal, relaxed in r²SCAN+rVV10, in our DFT code (1 atoms): 8 s on 8 vCPUs (AMD EPYC).", "the guest's own crystal, relaxed in PBEsol, in our DFT code (1 atoms): 6 s on 8 vCPUs (AMD EPYC)."]}